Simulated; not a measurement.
{"formula": "BaYCuTe3", "space_group": "Cmcm", "property": "Bader charges", "method": {"name": "r²SCAN+rVV10, with Bader's analysis of the density", "program": "our DFT code", "known_error": "In our tests on over 100 crystals, our DFT code's and VASP's mean charges of an element differed by 0.01 e in the median, and by about 0.3 e at most, in perchlorates, where our DFT code's match a calculation with all the electrons."}, "notes": ["Sites are numbered by element in the order of the structure's list, and are given only where an element's atoms differ by 0.05 e or more.", "A Bader charge is not an oxidation state: in a salt it's usually smaller, and in an alloy it also counts how the atoms share the space.", "Our own script averages the atoms' charges, and gives any maximum of the density on a bond between two like atoms of a non-metal or metalloid to those atoms.", "The values leave out spin–orbit coupling.", "The remaining notes are on the crystal's structure and ground state.", "r²SCAN+rVV10 puts Cu's and Ag's filled d levels too high, so such a compound's gap is typically 0.6 to 1.1 eV too narrow, and can close.", "With spin–orbit coupling a gap in r²SCAN+rVV10 is usually too narrow, so it needn't be nearer the real one than the gap without."], "structure": {"cell": {"a": 4.409, "b": 14.791, "c": 11.357}, "sites": [["Ba", "4c", 0, 0.2506, 0.25], ["Y", "4a", 0, 0, 0], ["Cu", "4c", 0, 0.5335, 0.25], ["Te", "4c", 0, 0.9307, 0.25], ["Te", "8f", 0, 0.3625, 0.5612]], "relaxed_in": "r²SCAN+rVV10", "starting_structure": "a measured one from the Crystallography Open Database"}, "values": {"mean_charges_e": {"Ba": 1.41, "Y": 1.85, "Cu": 0.16, "Te": -1.14}, "charges_of_unlike_sites_e": {"Te1": -1.1, "Te2": -1.16}, "mean_basin_volumes_Å3": {"Ba": 28.0, "Y": 16.0, "Cu": 16.3, "Te": 41.6}}, "ground_state": {"method": "r²SCAN+rVV10", "program": "our DFT code", "energy_above_hull_meV_per_atom": 0, "magnetic_order": "none"}, "run_times": {"this_property": ["Our DFT code, r²SCAN+rVV10 single point with Bader charges (12 atoms, 120 k-points): 29 s on 4 vCPUs (AMD EPYC)."]}}